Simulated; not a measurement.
{"series": "A molecule breaks one of a surface atom's bonds (the etchant: HX; the proton's relay: none; the surface: Si₀.₅Ge₀.₅(100)-(2×1), with one X on each dimer atom; the site: atom 55, (*GeX)(*Si)₂SiX; the bond: to *Si (a back bond); the atom's end groups: X; the atom's bonds to the solid: 3)", "what_changes": "the halogen X", "about": "These values are gathered from the members' own records, and the series may have further members that aren't given here. A pair of members is compared in the methods that have both. The methods disagree on it if two put it in opposite orders, each by more than any stated margin, and it's otherwise too close to tell if one is within that margin. Signs are counted likewise. A percentage is null where the mean size is within the margin. Agreement between methods doesn't show that they're right.", "quantities": [{"quantity": "the barrier from the lowest earlier minimum on the surface to the saddle, in eV", "methods_and_checks": ["Plane-wave PAW DFT on slabs in VASP 6.6.1, with no zero-point terms. A learned potential proposed the structures, r²SCAN+rVV10 converged them, and any other method is a single point on those. Where 17 saddles from the same search were set against experiments, mostly for small molecules on silicon and metals, r²SCAN+rVV10's energy from the gas was off by 0.38 eV on average (70% of their mean size), and too low in 16. Against seven measured activation energies of eliminations from silanes, halodisilanes and germanes in the gas, r²SCAN+rVV10 with zero-point terms was off by 0.18 eV on average (8%), and missed our mark on the changes between like reactions (0.28 eV off, or about 100% of their mean size). On those molecules ωB97M-V (7%) and CCSD(T) (5%) met our marks. The highest step of one atom's removal didn't predict the measured activation energies of eight whole etches of Si and SiO₂, and missed our mark. Three of those, all by halogens or their atoms, had a stage for which no path to a stable product was found, and the other five were off by 0.8 eV on average (about 80%). These checks, and any counts of repeated searches, are from calculations in our DFT code, another code. The quickest 26 of 28 steps that were searched afresh in both codes had the same sort of outcome, though in one a search found only a part of the path. Their r²SCAN+rVV10 barriers and other energies differed by a mean 0.018 eV (under 2%), and by at most 0.05 eV but for two reaction energies (0.13 and 0.28 eV), whose searches probably found different products. The other 2 weren't compared. RPBE has no dispersion term, so can put a state that dispersion binds, as it does a large adsorbed molecule, far too high. The methods' agreement is therefore also counted without it. A value “on a cluster” is a hybrid's on the slab, corrected to the named method on a cluster that is cut from it, and so isn't independent of that hybrid's."], "members": [{"member": "F", "note": "Its own record lists a doubt.", "r²SCAN+rVV10": 1.64, "HSE06-D3(BJ)": 1.74, "rev-vdW-DF2": 1.58, "RPBE": 1.61, "ωB97M-V on a cluster": 1.79}, {"member": "Cl", "note": "Its own record lists a doubt.", "r²SCAN+rVV10": 1.63, "HSE06-D3(BJ)": 1.71, "rev-vdW-DF2": 1.47, "RPBE": 2.18, "ωB97M-V on a cluster": 1.82}], "agreement": {"margin": 0.03, "all methods but RPBE and ωB97M-V on a cluster": {"on_each_member's_sign": {"agree": 2, "disagree": 0}, "on_each_pair's_order": {"agree": 0, "disagree": 0, "too_close_to_tell": 1}}, "all methods": {"on_each_member's_sign": {"agree": 2, "disagree": 0}, "on_each_pair's_order": {"agree": 0, "disagree": 1}}, "HSE06-D3(BJ) against r²SCAN+rVV10": {"on_each_member's_sign": {"agree": 2, "disagree": 0}, "on_each_pair's_order": {"agree": 0, "disagree": 0, "too_close_to_tell": 1}, "mean_difference": 0.09, "mean_absolute_difference_as_percent_of_the_mean_size": 5.5, "mean_absolute_difference_in_changes_between_members_as_percent_of_their_mean_size": null}, "rev-vdW-DF2 against r²SCAN+rVV10": {"on_each_member's_sign": {"agree": 2, "disagree": 0}, "on_each_pair's_order": {"agree": 0, "disagree": 0, "too_close_to_tell": 1}, "mean_difference": -0.11, "mean_absolute_difference_as_percent_of_the_mean_size": 6.7, "mean_absolute_difference_in_changes_between_members_as_percent_of_their_mean_size": null}, "RPBE against r²SCAN+rVV10": {"on_each_member's_sign": {"agree": 2, "disagree": 0}, "on_each_pair's_order": {"agree": 0, "disagree": 0, "too_close_to_tell": 1}, "mean_difference": 0.26, "mean_absolute_difference_as_percent_of_the_mean_size": 17.7, "mean_absolute_difference_in_changes_between_members_as_percent_of_their_mean_size": null}, "ωB97M-V on a cluster against r²SCAN+rVV10": {"on_each_member's_sign": {"agree": 2, "disagree": 0}, "on_each_pair's_order": {"agree": 0, "disagree": 0, "too_close_to_tell": 1}, "mean_difference": 0.17, "mean_absolute_difference_as_percent_of_the_mean_size": 10.4, "mean_absolute_difference_in_changes_between_members_as_percent_of_their_mean_size": null}}}, {"quantity": "the largest rise on the whole way from the reactants to the products, any desorption included, in eV", "methods_and_checks": ["Plane-wave PAW DFT on slabs in VASP 6.6.1, with no zero-point terms. A learned potential proposed the structures, r²SCAN+rVV10 converged them, and any other method is a single point on those. Where 17 saddles from the same search were set against experiments, mostly for small molecules on silicon and metals, r²SCAN+rVV10's energy from the gas was off by 0.38 eV on average (70% of their mean size), and too low in 16. Against seven measured activation energies of eliminations from silanes, halodisilanes and germanes in the gas, r²SCAN+rVV10 with zero-point terms was off by 0.18 eV on average (8%), and missed our mark on the changes between like reactions (0.28 eV off, or about 100% of their mean size). On those molecules ωB97M-V (7%) and CCSD(T) (5%) met our marks. The highest step of one atom's removal didn't predict the measured activation energies of eight whole etches of Si and SiO₂, and missed our mark. Three of those, all by halogens or their atoms, had a stage for which no path to a stable product was found, and the other five were off by 0.8 eV on average (about 80%). These checks, and any counts of repeated searches, are from calculations in our DFT code, another code. The quickest 26 of 28 steps that were searched afresh in both codes had the same sort of outcome, though in one a search found only a part of the path. Their r²SCAN+rVV10 barriers and other energies differed by a mean 0.018 eV (under 2%), and by at most 0.05 eV but for two reaction energies (0.13 and 0.28 eV), whose searches probably found different products. The other 2 weren't compared. RPBE has no dispersion term, so can put a state that dispersion binds, as it does a large adsorbed molecule, far too high. The methods' agreement is therefore also counted without it. A value “on a cluster” is a hybrid's on the slab, corrected to the named method on a cluster that is cut from it, and so isn't independent of that hybrid's."], "members": [{"member": "F", "note": "Its own record lists a doubt.", "r²SCAN+rVV10": 1.64, "HSE06-D3(BJ)": 1.74, "rev-vdW-DF2": 1.58, "RPBE": 1.61, "ωB97M-V on a cluster": 1.79}, {"member": "Cl", "note": "Its own record lists a doubt.", "r²SCAN+rVV10": 1.63, "HSE06-D3(BJ)": 1.71, "rev-vdW-DF2": 1.47, "RPBE": 2.25, "ωB97M-V on a cluster": 1.82}], "agreement": {"margin": 0.03, "all methods but RPBE and ωB97M-V on a cluster": {"on_each_member's_sign": {"agree": 2, "disagree": 0}, "on_each_pair's_order": {"agree": 0, "disagree": 0, "too_close_to_tell": 1}}, "all methods": {"on_each_member's_sign": {"agree": 2, "disagree": 0}, "on_each_pair's_order": {"agree": 0, "disagree": 1}}, "HSE06-D3(BJ) against r²SCAN+rVV10": {"on_each_member's_sign": {"agree": 2, "disagree": 0}, "on_each_pair's_order": {"agree": 0, "disagree": 0, "too_close_to_tell": 1}, "mean_difference": 0.09, "mean_absolute_difference_as_percent_of_the_mean_size": 5.5, "mean_absolute_difference_in_changes_between_members_as_percent_of_their_mean_size": null}, "rev-vdW-DF2 against r²SCAN+rVV10": {"on_each_member's_sign": {"agree": 2, "disagree": 0}, "on_each_pair's_order": {"agree": 0, "disagree": 0, "too_close_to_tell": 1}, "mean_difference": -0.11, "mean_absolute_difference_as_percent_of_the_mean_size": 6.7, "mean_absolute_difference_in_changes_between_members_as_percent_of_their_mean_size": null}, "RPBE against r²SCAN+rVV10": {"on_each_member's_sign": {"agree": 2, "disagree": 0}, "on_each_pair's_order": {"agree": 0, "disagree": 0, "too_close_to_tell": 1}, "mean_difference": 0.295, "mean_absolute_difference_as_percent_of_the_mean_size": 19.9, "mean_absolute_difference_in_changes_between_members_as_percent_of_their_mean_size": null}, "ωB97M-V on a cluster against r²SCAN+rVV10": {"on_each_member's_sign": {"agree": 2, "disagree": 0}, "on_each_pair's_order": {"agree": 0, "disagree": 0, "too_close_to_tell": 1}, "mean_difference": 0.17, "mean_absolute_difference_as_percent_of_the_mean_size": 10.4, "mean_absolute_difference_in_changes_between_members_as_percent_of_their_mean_size": null}}}, {"quantity": "the saddle's energy from the gas, in eV", "methods_and_checks": ["Plane-wave PAW DFT on slabs in VASP 6.6.1, with no zero-point terms. A learned potential proposed the structures, r²SCAN+rVV10 converged them, and any other method is a single point on those. Where 17 saddles from the same search were set against experiments, mostly for small molecules on silicon and metals, r²SCAN+rVV10's energy from the gas was off by 0.38 eV on average (70% of their mean size), and too low in 16. Against seven measured activation energies of eliminations from silanes, halodisilanes and germanes in the gas, r²SCAN+rVV10 with zero-point terms was off by 0.18 eV on average (8%), and missed our mark on the changes between like reactions (0.28 eV off, or about 100% of their mean size). On those molecules ωB97M-V (7%) and CCSD(T) (5%) met our marks. The highest step of one atom's removal didn't predict the measured activation energies of eight whole etches of Si and SiO₂, and missed our mark. Three of those, all by halogens or their atoms, had a stage for which no path to a stable product was found, and the other five were off by 0.8 eV on average (about 80%). These checks, and any counts of repeated searches, are from calculations in our DFT code, another code. The quickest 26 of 28 steps that were searched afresh in both codes had the same sort of outcome, though in one a search found only a part of the path. Their r²SCAN+rVV10 barriers and other energies differed by a mean 0.018 eV (under 2%), and by at most 0.05 eV but for two reaction energies (0.13 and 0.28 eV), whose searches probably found different products. The other 2 weren't compared. RPBE has no dispersion term, so can put a state that dispersion binds, as it does a large adsorbed molecule, far too high. The methods' agreement is therefore also counted without it. A value “on a cluster” is a hybrid's on the slab, corrected to the named method on a cluster that is cut from it, and so isn't independent of that hybrid's."], "members": [{"member": "F", "note": "Its own record lists a doubt.", "r²SCAN+rVV10": 1.05, "HSE06-D3(BJ)": 1.26, "rev-vdW-DF2": 1.07, "RPBE": 1.48, "ωB97M-V on a cluster": 1.28}, {"member": "Cl", "note": "Its own record lists a doubt.", "r²SCAN+rVV10": 1.46, "HSE06-D3(BJ)": 1.54, "rev-vdW-DF2": 1.32, "RPBE": 2.25, "ωB97M-V on a cluster": 1.66}], "agreement": {"margin": 0.03, "all methods but RPBE and ωB97M-V on a cluster": {"on_each_member's_sign": {"agree": 2, "disagree": 0}, "on_each_pair's_order": {"agree": 1, "disagree": 0}}, "all methods": {"on_each_member's_sign": {"agree": 2, "disagree": 0}, "on_each_pair's_order": {"agree": 1, "disagree": 0}}, "HSE06-D3(BJ) against r²SCAN+rVV10": {"on_each_member's_sign": {"agree": 2, "disagree": 0}, "on_each_pair's_order": {"agree": 1, "disagree": 0}, "mean_difference": 0.145, "mean_absolute_difference_as_percent_of_the_mean_size": 11.6, "mean_absolute_difference_in_changes_between_members_as_percent_of_their_mean_size": 31.7}, "rev-vdW-DF2 against r²SCAN+rVV10": {"on_each_member's_sign": {"agree": 2, "disagree": 0}, "on_each_pair's_order": {"agree": 1, "disagree": 0}, "mean_difference": -0.06, "mean_absolute_difference_as_percent_of_the_mean_size": 6.4, "mean_absolute_difference_in_changes_between_members_as_percent_of_their_mean_size": 39.0}, "RPBE against r²SCAN+rVV10": {"on_each_member's_sign": {"agree": 2, "disagree": 0}, "on_each_pair's_order": {"agree": 1, "disagree": 0}, "mean_difference": 0.61, "mean_absolute_difference_as_percent_of_the_mean_size": 48.6, "mean_absolute_difference_in_changes_between_members_as_percent_of_their_mean_size": 87.8}, "ωB97M-V on a cluster against r²SCAN+rVV10": {"on_each_member's_sign": {"agree": 2, "disagree": 0}, "on_each_pair's_order": {"agree": 1, "disagree": 0}, "mean_difference": 0.215, "mean_absolute_difference_as_percent_of_the_mean_size": 17.1, "mean_absolute_difference_in_changes_between_members_as_percent_of_their_mean_size": 7.3}}}, {"quantity": "the adsorption energy, in eV", "methods_and_checks": ["Plane-wave PAW DFT on slabs in VASP 6.6.1, with no zero-point terms. A learned potential proposed the structures, r²SCAN+rVV10 converged them, and any other method is a single point on those. Where 17 saddles from the same search were set against experiments, mostly for small molecules on silicon and metals, r²SCAN+rVV10's energy from the gas was off by 0.38 eV on average (70% of their mean size), and too low in 16. Against seven measured activation energies of eliminations from silanes, halodisilanes and germanes in the gas, r²SCAN+rVV10 with zero-point terms was off by 0.18 eV on average (8%), and missed our mark on the changes between like reactions (0.28 eV off, or about 100% of their mean size). On those molecules ωB97M-V (7%) and CCSD(T) (5%) met our marks. The highest step of one atom's removal didn't predict the measured activation energies of eight whole etches of Si and SiO₂, and missed our mark. Three of those, all by halogens or their atoms, had a stage for which no path to a stable product was found, and the other five were off by 0.8 eV on average (about 80%). These checks, and any counts of repeated searches, are from calculations in our DFT code, another code. The quickest 26 of 28 steps that were searched afresh in both codes had the same sort of outcome, though in one a search found only a part of the path. Their r²SCAN+rVV10 barriers and other energies differed by a mean 0.018 eV (under 2%), and by at most 0.05 eV but for two reaction energies (0.13 and 0.28 eV), whose searches probably found different products. The other 2 weren't compared. RPBE has no dispersion term, so can put a state that dispersion binds, as it does a large adsorbed molecule, far too high. The methods' agreement is therefore also counted without it. A value “on a cluster” is a hybrid's on the slab, corrected to the named method on a cluster that is cut from it, and so isn't independent of that hybrid's."], "members": [{"member": "F", "note": "Its own record lists a doubt.", "r²SCAN+rVV10": -0.59, "HSE06-D3(BJ)": -0.48, "rev-vdW-DF2": -0.52, "RPBE": -0.13, "ωB97M-V on a cluster": -0.51}, {"member": "Cl", "note": "Its own record lists a doubt.", "r²SCAN+rVV10": -0.17, "HSE06-D3(BJ)": -0.17, "rev-vdW-DF2": -0.15, "RPBE": 0.06, "ωB97M-V on a cluster": -0.16}], "agreement": {"margin": 0.03, "all methods but RPBE and ωB97M-V on a cluster": {"on_each_member's_sign": {"agree": 2, "disagree": 0}, "on_each_pair's_order": {"agree": 1, "disagree": 0}}, "all methods": {"on_each_member's_sign": {"agree": 1, "disagree": 1}, "on_each_pair's_order": {"agree": 1, "disagree": 0}}, "HSE06-D3(BJ) against r²SCAN+rVV10": {"on_each_member's_sign": {"agree": 2, "disagree": 0}, "on_each_pair's_order": {"agree": 1, "disagree": 0}, "mean_difference": 0.055, "mean_absolute_difference_as_percent_of_the_mean_size": 14.5, "mean_absolute_difference_in_changes_between_members_as_percent_of_their_mean_size": 26.2}, "rev-vdW-DF2 against r²SCAN+rVV10": {"on_each_member's_sign": {"agree": 2, "disagree": 0}, "on_each_pair's_order": {"agree": 1, "disagree": 0}, "mean_difference": 0.045, "mean_absolute_difference_as_percent_of_the_mean_size": 11.8, "mean_absolute_difference_in_changes_between_members_as_percent_of_their_mean_size": 11.9}, "RPBE against r²SCAN+rVV10": {"on_each_member's_sign": {"agree": 1, "disagree": 1}, "on_each_pair's_order": {"agree": 1, "disagree": 0}, "mean_difference": 0.345, "mean_absolute_difference_as_percent_of_the_mean_size": 90.8, "mean_absolute_difference_in_changes_between_members_as_percent_of_their_mean_size": 54.8}, "ωB97M-V on a cluster against r²SCAN+rVV10": {"on_each_member's_sign": {"agree": 2, "disagree": 0}, "on_each_pair's_order": {"agree": 1, "disagree": 0}, "mean_difference": 0.045, "mean_absolute_difference_as_percent_of_the_mean_size": 11.8, "mean_absolute_difference_in_changes_between_members_as_percent_of_their_mean_size": 16.7}}}, {"quantity": "the reaction energy, in eV", "methods_and_checks": ["Plane-wave PAW DFT on slabs in VASP 6.6.1, with no zero-point terms. A learned potential proposed the structures, r²SCAN+rVV10 converged them, and any other method is a single point on those. Where 17 saddles from the same search were set against experiments, mostly for small molecules on silicon and metals, r²SCAN+rVV10's energy from the gas was off by 0.38 eV on average (70% of their mean size), and too low in 16. Against seven measured activation energies of eliminations from silanes, halodisilanes and germanes in the gas, r²SCAN+rVV10 with zero-point terms was off by 0.18 eV on average (8%), and missed our mark on the changes between like reactions (0.28 eV off, or about 100% of their mean size). On those molecules ωB97M-V (7%) and CCSD(T) (5%) met our marks. The highest step of one atom's removal didn't predict the measured activation energies of eight whole etches of Si and SiO₂, and missed our mark. Three of those, all by halogens or their atoms, had a stage for which no path to a stable product was found, and the other five were off by 0.8 eV on average (about 80%). These checks, and any counts of repeated searches, are from calculations in our DFT code, another code. The quickest 26 of 28 steps that were searched afresh in both codes had the same sort of outcome, though in one a search found only a part of the path. Their r²SCAN+rVV10 barriers and other energies differed by a mean 0.018 eV (under 2%), and by at most 0.05 eV but for two reaction energies (0.13 and 0.28 eV), whose searches probably found different products. The other 2 weren't compared. RPBE has no dispersion term, so can put a state that dispersion binds, as it does a large adsorbed molecule, far too high. The methods' agreement is therefore also counted without it. A value “on a cluster” is a hybrid's on the slab, corrected to the named method on a cluster that is cut from it, and so isn't independent of that hybrid's."], "members": [{"member": "F", "note": "Its own record lists a doubt.", "r²SCAN+rVV10": -0.94, "HSE06-D3(BJ)": -0.68, "rev-vdW-DF2": -0.79, "RPBE": -0.39, "ωB97M-V on a cluster": -0.92}, {"member": "Cl", "note": "Its own record lists a doubt.", "r²SCAN+rVV10": -0.08, "HSE06-D3(BJ)": 0.02, "rev-vdW-DF2": -0.08, "RPBE": 0.72, "ωB97M-V on a cluster": -0.11}], "agreement": {"margin": 0.03, "all methods but RPBE and ωB97M-V on a cluster": {"on_each_member's_sign": {"agree": 1, "disagree": 0, "too_close_to_tell": 1}, "on_each_pair's_order": {"agree": 1, "disagree": 0}}, "all methods": {"on_each_member's_sign": {"agree": 1, "disagree": 1}, "on_each_pair's_order": {"agree": 1, "disagree": 0}}, "HSE06-D3(BJ) against r²SCAN+rVV10": {"on_each_member's_sign": {"agree": 1, "disagree": 0, "too_close_to_tell": 1}, "on_each_pair's_order": {"agree": 1, "disagree": 0}, "mean_difference": 0.18, "mean_absolute_difference_as_percent_of_the_mean_size": 35.3, "mean_absolute_difference_in_changes_between_members_as_percent_of_their_mean_size": 18.6}, "rev-vdW-DF2 against r²SCAN+rVV10": {"on_each_member's_sign": {"agree": 2, "disagree": 0}, "on_each_pair's_order": {"agree": 1, "disagree": 0}, "mean_difference": 0.075, "mean_absolute_difference_as_percent_of_the_mean_size": 14.7, "mean_absolute_difference_in_changes_between_members_as_percent_of_their_mean_size": 17.4}, "RPBE against r²SCAN+rVV10": {"on_each_member's_sign": {"agree": 1, "disagree": 1}, "on_each_pair's_order": {"agree": 1, "disagree": 0}, "mean_difference": 0.675, "mean_absolute_difference_as_percent_of_the_mean_size": 132.4, "mean_absolute_difference_in_changes_between_members_as_percent_of_their_mean_size": 29.1}, "ωB97M-V on a cluster against r²SCAN+rVV10": {"on_each_member's_sign": {"agree": 2, "disagree": 0}, "on_each_pair's_order": {"agree": 1, "disagree": 0}, "mean_difference": -0.005, "mean_absolute_difference_as_percent_of_the_mean_size": 4.9, "mean_absolute_difference_in_changes_between_members_as_percent_of_their_mean_size": 5.8}}}]}